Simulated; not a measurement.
{"formula": "HgCd2S3", "space_group": "Cmc2_1", "property": "relaxed structure and formation energy", "method": {"name": "r²SCAN+rVV10", "program": "dft", "known_error": "On compounds with a large volume per atom in our tests, it missed measured formation enthalpies by 0.06 eV per atom and volumes by 1.7% on average. Its competing phases and elements may have used any of our builds. Put on one zero, their energies agreed within 0.13 meV per atom in nine of ten, but about one magnetic run in fifty ended in another state."}, "notes": ["A learned potential took the relaxation's first steps, and DFT finished it. No distortion of lower symmetry was looked for, except any that an order of spins or orbitals brings, so the crystal may be unstable against one.", "The values with spin–orbit coupling rest on a further run, with no atom moved. All the others leave it out.", "The hull is built from a list of measured and predicted phases of these elements, in the same method. Most of those were relaxed by a learned potential and then loosely by DFT, which in a few left the potential's cell as it was.", "A label such as S1 counts that element's sites, in the structure's order.", "The formation energy is relative to solid Hg, hcp Cd and orthorhombic S₈.", "Without spin–orbit coupling, a narrow gap in r²SCAN+rVV10 of a compound of Sb, Te, Hg or Tl can be too wide as well as too narrow."], "values": {"formation_energy_eV_per_atom": -0.587, "energy_above_hull_meV_per_atom": 17, "cohesive_energy_eV_per_atom": 2.69, "band_gap_eV": 0.99, "gap_is_direct": true, "least_direct_gap_eV": 0.99, "density_g_per_cm3": 5.72, "volume_Å3_per_atom": 25.23, "magnetic_order": "none", "formation_energy_with_spin_orbit_eV_per_atom": -0.59, "band_gap_with_spin_orbit_eV": 0.97, "least_direct_gap_with_spin_orbit_eV": 0.97, "dimensions_of_bonding": 3, "is_polar": true, "nearest_neighbours_Å": {"Cd–S": 2.53, "Hg–S": 2.55}, "neighbours": {"Hg": "4 S (3 at 2.55 and 1 at 2.56 Å) [HgS₄ tetrahedron]", "Cd": "4 S (3 at 2.53 and 1 at 2.54 Å) [CdS₄ tetrahedron]", "S1": "2 Cd at 2.53 Å and 2 Hg at 2.55 and 2.56 Å", "S2": "3 Cd (2 at 2.53 and 1 at 2.54 Å) and 1 Hg at 2.55 Å"}, "lowest_mixture_of_other_formulas": [{"formula": "CdS", "space_group": "P6_3mc", "share_of_atoms": 0.667, "formation_energy_eV_per_atom": -0.786, "structure_is_from": "the Materials Project"}, {"formula": "HgS", "space_group": "P3_221", "share_of_atoms": 0.333, "formation_energy_eV_per_atom": -0.242, "structure_is_from": "the Materials Project"}], "energy_above_that_mixture_meV_per_atom": 17}, "structure": {"cell": {"a": 12.447, "b": 7.189, "c": 6.767}, "sites": [["Hg", "4a", 0, 0.1678, 0], ["Cd", "8b", 0.1669, 0.3331, 0.4997], ["S", "4a", 0, 0.1683, 0.6216], ["S", "8b", 0.1679, 0.3351, 0.125]], "relaxed_in": "r²SCAN+rVV10", "before_relaxation": {"source": "a calculated one from the Alexandria database", "space_group": "Cmc2_1", "cell": {"a": 12.632, "b": 7.29, "c": 6.865}, "sites": [["Hg", "4a", 0, 0.1671, 0], ["Cd", "8b", 0.167, 0.3336, 0.4986], ["S", "4a", 0, 0.1694, 0.6208], ["S", "8b", 0.1681, 0.3347, 0.1241]]}}, "notes_on_the_results": {"notes": ["Through its 4 S, Hg shares corners with 2 Hg (Hg–S–Hg 109°) and 10 Cd. Through its 4 S, Cd shares corners with 5 Hg and 7 Cd (Cd–S–Cd 110°).", "Another structure of this formula, one from Alexandria in space group Cc, lies 1 meV per atom above the crystal, which counts as a tie, and has nearly the same volume.", "No moments survive from a start with parallel spins.", "The band gap is direct, at Γ."]}, "run_times": {"relaxation_and_ground_state": ["The learned potential PET-MAD, first guess at the structure, which DFT may not use (12 atoms): 10 s on 4 vCPUs (AMD EPYC).", "r²SCAN+rVV10 single point, 3 runs (12 atoms): from 14 s (48 k-points) to 23 s (128 k-points) on 4 vCPUs (AMD EPYC), summing to 60 s.", "r²SCAN+rVV10 relaxation (12 atoms, 72 k-points, 5 steps): 13 s on 16 vCPUs (AMD EPYC).", "r²SCAN+rVV10 single point with band energies (12 atoms, 96 k-points, bands at 92 k-points): 15 s on 16 vCPUs (AMD EPYC).", "r²SCAN+rVV10 single point with band energies (12 atoms, 96 k-points, bands at 4 k-points): 23 s on 4 vCPUs (AMD EPYC).", "r²SCAN+rVV10+SOC single point with band energies (12 atoms, 48 k-points, bands at 9 k-points): 20 s on 16 vCPUs (AMD EPYC).", "Together these used 19 vCPU-minutes."]}}